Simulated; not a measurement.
{"formula": "La3Pt2", "space_group": "R-3", "property": "electric field gradients and quadrupole couplings", "method": {"name": "r²SCAN", "program": "dft", "known_error": "These runs use's own PAW data, which differ from the ground state's."}, "notes": ["The gradients are for atoms at rest. Vzz is the tensor's principal value of largest size. A coupling is the size of eQVzz/h, for the isotope's tabulated quadrupole moment Q (Stone, IAEA, INDC(NDS)-0833, 2021). A site's number counts its element's sites in the structure's order.", "Spin–orbit coupling is left out, which can move the gradients at and beside Pt. In our tests it moved some heavy elements' by next to nothing, and Bi's in Bi₂Se₃ by over half.", "We haven't compared a gradient at Pt with measurement, so the known error doesn't cover it."], "caution": "Some of these results are doubtful; see the notes after them.", "values": {"sites": {"La1": {"Vzz_1e21_V_per_m2": 6.95, "asymmetry": 0.0, "isotope": "139La", "quadrupole_coupling_size_MHz": 34.6, "highest_NQR_line_MHz": 7.42}, "La2": {"Vzz_1e21_V_per_m2": 6.09, "asymmetry": 0.0, "isotope": "139La", "quadrupole_coupling_size_MHz": 30.3, "highest_NQR_line_MHz": 6.5}, "La3": {"Vzz_1e21_V_per_m2": 5.07, "asymmetry": 0.76, "isotope": "139La", "quadrupole_coupling_size_MHz": 25.3, "highest_NQR_line_MHz": 5.08}, "Pt": {"Vzz_1e21_V_per_m2": -19.2, "asymmetry": 0.38, "Vzz_axis": "at 74° to its shortest bond (to La)"}}}, "structure": {"cell": {"a": 9.126, "c": 17.44}, "sites": [["La", "3a", 0, 0, 0], ["La", "6c", 0, 0, 0.1988], ["La", "18f", 0.0143, 0.2627, 0.5913], ["Pt", "18f", 0.0171, 0.6141, 0.5716]], "relaxed_in": "r²SCAN", "starting_structure": "a calculated one from the Materials Project"}, "ground_state": {"method": "r²SCAN", "program": "dft", "energy_above_hull_meV_per_atom": 11, "magnetic_order": "none"}, "notes_on_the_results": {"notes": ["By Löwdin's projections in the DFT code, Pt's d orbitals hold 8.98 electrons, and dxy + dx²−y² − (dxz + dyz)/2 − dz² is −0.01, with z along the axis of Vzz. These counts move charge from anions to cations, so they compare only between sites with like neighbours, and to about 0.03 electron. A positive imbalance makes Vzz more positive, but uneven p orbitals, which aren't counted, often outweigh it.", "The gradient at Pt is what is left of large parts that cancel.", "At La1, La2 and La3, a coarser mesh of k-points may change the gradient by up to a quarter, or by 0.04 × 10²¹ V/m² where it is small."]}, "run_times": {"this_property": ["r²SCAN single point with electric field gradients (15 atoms, 484 k-points): 5.9 min on 4 vCPUs (Intel Xeon).", "r²SCAN single point with electric field gradients on a coarser k-mesh as a check (15 atoms, 256 k-points): 2.2 min on 4 vCPUs (Intel Xeon).", "r²SCAN single point (15 atoms, 256 k-points): 20 s on 16 vCPUs (AMD EPYC).", "Together these used 38 vCPU-minutes."]}}